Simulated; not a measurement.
{"formula": "CsBaRhH6", "space_group": "F-43m", "property": "relaxed structure and formation energy", "method": {"name": "r²SCAN", "program": "dft", "known_error": "On compounds other than oxides and halides in our tests, it missed measured formation enthalpies by 0.06 eV per atom and volumes by 1.6% on average. Its competing phases and elements may have used any of our builds. Put on one zero, their energies agreed within 0.13 meV per atom in nine of ten, but about one magnetic run in fifty ended in another state."}, "notes": ["A learned potential took the relaxation's first steps, and DFT finished it. No distortion of lower symmetry was looked for, except any that an order of spins or orbitals brings, so the crystal may be unstable against one.", "The hull is built from a list of measured and predicted phases of these elements, in the same method. Most of those were relaxed by a learned potential and then loosely by DFT, which in a few left the potential's cell as it was.", "In our tests the cohesive energies of 22 transition metals missed by 0.4 eV per atom on average, and a compound carries its elements' errors in proportion.", "The formation energy leaves out zero-point energy, which matters with so much hydrogen.", "The formation energy is relative to bcc Cs, bcc Ba, fcc Rh and H₂ molecules.", "Our list of phases has no other structure of this formula, so none was compared.", "The gap in r²SCAN is typically 20 to 30% too narrow, by our tests."], "values": {"formation_energy_eV_per_atom": -0.517, "energy_above_hull_meV_per_atom": 7, "cohesive_energy_eV_per_atom": 2.98, "band_gap_eV": 3.07, "gap_is_direct": false, "least_direct_gap_eV": 3.13, "density_g_per_cm3": 4.29, "volume_Å3_per_atom": 16.29, "magnetic_order": "none", "dimensions_of_bonding": 3, "is_polar": false, "nearest_neighbours_Å": {"Rh–H": 1.67, "Ba–H": 2.99, "Cs–H": 2.99}, "neighbours": {"Cs": "12 H at 2.99 Å [distorted CsH₁₂ cuboctahedron]", "Ba": "12 H at 2.99 Å [distorted BaH₁₂ cuboctahedron]", "Rh": "6 H at 1.67 Å [RhH₆ octahedron]", "H": "1 Rh at 1.67 Å, 2 Cs at 2.99 Å and 2 Ba at 2.99 Å"}, "shortest_distances_of_other_pairs_Å": {"Cs–Rh": 3.62, "Ba–Rh": 3.62}, "lowest_mixture_of_other_formulas": [{"formula": "Ba3Rh2H12", "space_group": "P-3m1", "share_of_atoms": 0.63, "formation_energy_eV_per_atom": -0.603, "structure_is_by_analogy": true}, {"formula": "Cs3RhH6", "space_group": "Fm-3m", "share_of_atoms": 0.37, "formation_energy_eV_per_atom": -0.392, "structure_is_from": "Alexandria"}], "energy_above_that_mixture_meV_per_atom": 7}, "structure": {"cell": {"a": 8.371}, "sites": [["Cs", "4a", 0, 0, 0], ["Ba", "4b", 0.5, 0.5, 0.5], ["Rh", "4c", 0.25, 0.25, 0.25], ["H", "24g", 0.0507, 0.25, 0.25]], "relaxed_in": "r²SCAN", "before_relaxation": {"source": "a calculated one, made by putting other elements into a structure from the Materials Project or the Crystallography Open Database and relaxing it with the learned potential PET-OMat", "space_group": "F-43m", "cell": {"a": 8.421}, "sites": [["Cs", "4a", 0, 0, 0], ["Ba", "4b", 0.5, 0.5, 0.5], ["Rh", "4c", 0.25, 0.25, 0.25], ["H", "24g", 0.051, 0.25, 0.25]]}}, "notes_on_the_results": {"notes": ["Through its 12 H, Ba shares faces with 4 Rh, and corners with 12 Ba. Through its 6 H, Rh shares faces with 4 Ba. That count leaves out Cs.", "No moments survive from a start with parallel spins.", "The band gap is indirect, from Γ to X. The least direct gap lies at X."]}, "run_times": {"relaxation_and_ground_state": ["r²SCAN single point, 2 runs (9 atoms): 14 s (4×4×4 k-mesh, spin-polarised) and 17 s (7×7×7 k-mesh) on 4 vCPUs (Intel Xeon).", "r²SCAN relaxation (9 atoms, 4×4×4 k-mesh, 5 steps): 15 s on 4 vCPUs (Intel Xeon).", "r²SCAN single point with band energies, 2 runs (9 atoms, 4×4×4 k-mesh): 9 s (bands at 13 k-points) and 15 s (bands at 33 k-points) on 4 vCPUs (Intel Xeon).", "Together these used 4.7 vCPU-minutes."]}}